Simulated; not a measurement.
{"material": "Hf0.5Zr0.5O2 with Al on 12.5% of the cation sites and compensating vacancies on 3.12% of the O sites, as a (111) film at -2% biaxial strain", "series": ["Hf0.5Zr0.5O2 with 2n Al on cation sites and n anion vacancies, in a cell of 32 formula units, as a (111) film at -2% strain: the number n changes", "Hf0.5Zr0.5O2 with 4 Al on cation sites and 2 anion vacancies, in a cell of 32 formula units, as a (111) film: the strain changes", "Fluorite oxides with 4 Al on cation sites and 2 anion vacancies, in a cell of 32 formula units, as a (111) film at -2% strain: the host changes", "Hf0.5Zr0.5O2 with 4 X on cation sites and 2 anion vacancies, in a cell of 32 formula units, as a (111) film at -2% strain: the element X changes"], "method": "Plane-wave PAW DFT in our DFT code, with static nuclei, in a neutral periodic cell of 32 formula units, Hf14Zr14Al4O62. Structures were searched with the learned potential PET-MAD, which also proposed the steps, and relaxed on r²SCAN+rVV10's forces at the k-point (¼, ¼, ¼). Values in r²SCAN, PBEsol and LDA are each relaxed again in that functional, on its own lattice, and HSE06's are single points on the r²SCAN+rVV10 structures. Energies, gaps and charges are taken on four k-points that include Γ, after a search for lower electronic states, which also tries spin in the main method, and in the others if the gap is narrow. A gap is between the last filled and the first empty level there, a defect's included. The smooth cutoff is centred at 570 eV, or 510 eV in HSE06. The film is a bulk cell with no surfaces, whose plane is held at this strain from the same composition's stress-free polar phase (positive is tensile). It can stretch and shear out of that plane. The polar phase's long axis is a, its polar and spacer layers alternate along b, and its polar axis is c. Space groups are those of the pure oxides. Each phase was tested for a plateau by relaxing its atoms further, towards 0.001 eV/Å, and then its cell if they moved, and any fall of over 0.5 meV per formula unit was kept. The cations are in one fixed quasi-random arrangement. Coordinations are Hoppe's effective ones, with their weighted bond lengths. PET-MAD tried each compensating vacancy or guest anion on each site in turn, separately in each stress-free phase. With several such vacancies that reaches only a few of their arrangements, so a phase's lowest one may lie several to tens of meV per formula unit under the one that is given. The search for the tetragonal phase leans against forms in which Hf and Zr lose their eighth bond, and of two searches for a sevenfold phase, one that keeps it whole is preferred to one that half collapses. Each rival phase is clamped to the same plane, in the lowest of the orientations that fit it best. The polar phase has the film's named orientation, and is listed again in its own lowest one, which is the fair match for its rivals. Lattices are in the first one's axes. The orientations that are tried follow the pure phase's shape and symmetry, so with dopants or vacancies an untried one can lie lower. The other methods keep the main one's orientations, which needn't be their lowest, as the functionals differ in how far they favour a denser one. A phase that wasn't found may last in an orientation that fits less well. Two cells' levels are lined up by the mean electrostatic potential at their O atoms. There is no vibrational, surface or interface energy.", "known_errors": ["The checks against measurements give mean differences, for r²SCAN+rVV10 unless another method is named. Our marks were set beforehand. A value's is in brackets, and changes between compositions or stresses have to be within 50% of their size, with 80% going the right way.", "The polar phase's lattice constants, against measured ones of HfO2 with Ce, Y or Zr and of ZrO2: 0.6% off on 16 values (mark 1%). This met our marks.", "The HSE06 gap, against a film of Hf0.5Zr0.5O2: 6% too high on 1 value (mark 10%). This met our marks.", "The tetragonal phase's energy over the monoclinic's at 0 K, against the heats of that change in hot HfO2 and ZrO2: 28% too high on 2 values (mark 30%); the change is 98% off. This missed our marks.", "Whether the dopants with which one lab found a high remanent polarisation (Y, La, Sr, Ba, Nd, Sm and Er) favour polar over monoclinic HfO2, at 6.25%, more than those with a low one (Al, Ga, In, Mg, Co and Ni): 42 of 42 pairs go the right way. This met our marks. The order within either group wasn't tested.", "Which way HfO2's phases move with more Y, Sr, Ba, Mg or Ce, against experiment: 5 of 6 go the right way. This met our marks. The wrong one is Mg's.", "Other dopants weren't checked, nor the effects of vacancies or strain.", "VASP's r²SCAN+rVV10 differs by 6% on 23 energies (of 36 meV per formula unit on average).", "In undoped crystals, on 33 energies (of 47 meV per formula unit on average), the differences from the RPA are 6% for r²SCAN+rVV10, 33% for r²SCAN, 13% for PBEsol, 35% for LDA and 50% for HSE06.", "A doped cell's stress-free phases are searched twice, the second time harder. So a lower form may remain.", "Another quasi-random arrangement of the dopants changed 84 energies between phases by 24% on average, and 28 meV per formula unit at most."], "doubts": ["Some of these results are doubtful; see the notes after them."], "energy_over_the_monoclinic_phase_meV_per_formula_unit": {"antipolar orthorhombic (Pbca)": {"r²SCAN+rVV10": 9.9, "PBEsol": 17.7, "HSE06": 47.1, "methods_agree_on_the_sign": "yes among these, but there is no value in r²SCAN and LDA"}, "tetragonal (P4₂/nmc)": {"r²SCAN+rVV10": -48.5, "PBEsol": -36.1, "HSE06": -22.5, "methods_agree_on_the_sign": "yes among these, but there is no value in r²SCAN and LDA"}}, "lowest_of_these": {"r²SCAN+rVV10": "tetragonal", "PBEsol": "tetragonal", "HSE06": "tetragonal"}, "phases": {"polar orthorhombic (Pca2₁)": {"search": "PET-MAD relaxed 1 start, of which 0 kept this phase, and r²SCAN+rVV10 refined 1.", "not_found": "In r²SCAN+rVV10 it relaxed to a structure nearer to the tetragonal phase. It ended 0.30 Å rms from the pure tetragonal phase, with 0 atoms over 0.7 Å from its sites, and 15% of the way to the polar phase. That end lies at -13.0 meV per formula unit from the monoclinic phase."}, "monoclinic (P2₁/c)": {"search": "PET-MAD relaxed 18 starts, of which 17 kept this phase, and r²SCAN+rVV10 refined 1.", "r²SCAN+rVV10": {"a_b_c_A": [5.039, 5.098, 5.279], "angles_deg": [84.1, 87.1, 88.7], "volume_per_cation_site_A3": 33.68, "by_element": {"Al": {"coordination": 4.7, "bond_A": 1.843, "bader_charge_e": 2.59}, "Hf": {"coordination": 6.4, "bond_A": 2.109, "bader_charge_e": 2.72}, "Zr": {"coordination": 6.1, "bond_A": 2.112, "bader_charge_e": 2.68}, "O": {"coordination": 3.0, "bond_A": 2.068, "bader_charge_e": -1.39}}, "mean_stress_in_the_plane_GPa": -2.9}, "PBEsol": {"a_b_c_A": [5.036, 5.1, 5.283], "angles_deg": [83.9, 86.9, 88.6]}, "gap_eV": {"r²SCAN+rVV10": 4.1, "PBEsol": 3.68, "HSE06": 5.25}, "lowest_sites_found": [{"what": "anion vacancy", "bonded_sites": ["Al", "Hf", "Zr"], "nearest_dopant_A": 2.0, "nearest_vacancy_A": 5.0}, {"what": "anion vacancy", "bonded_sites": ["Al", "Hf", "Zr"], "nearest_dopant_A": 2.2, "nearest_vacancy_A": 5.0}]}, "antipolar orthorhombic (Pbca)": {"search": "PET-MAD relaxed 22 starts, of which 22 kept this phase, and r²SCAN+rVV10 refined 4.", "r²SCAN+rVV10": {"a_b_c_A": [5.174, 5.004, 4.953], "angles_deg": [88.5, 89.2, 88.3], "volume_per_cation_site_A3": 32.03, "by_element": {"Al": {"coordination": 5.2, "bond_A": 1.914, "bader_charge_e": 2.6}, "Hf": {"coordination": 6.4, "bond_A": 2.105, "bader_charge_e": 2.71}, "Zr": {"coordination": 6.7, "bond_A": 2.131, "bader_charge_e": 2.68}, "O": {"coordination": 3.2, "bond_A": 2.085, "bader_charge_e": -1.39}}, "mean_stress_in_the_plane_GPa": -4.8}, "PBEsol": {"a_b_c_A": [5.168, 5.0, 4.948], "angles_deg": [88.6, 89.1, 88.2]}, "gap_eV": {"r²SCAN+rVV10": 4.28, "PBEsol": 3.79, "HSE06": 5.4}, "lowest_sites_found": [{"what": "anion vacancy", "bonded_sites": ["Al", "Hf", "Hf"], "nearest_dopant_A": 2.1, "nearest_vacancy_A": 2.8}, {"what": "anion vacancy", "bonded_sites": ["Al", "Al", "Hf", "Hf"], "nearest_dopant_A": 2.2, "nearest_vacancy_A": 2.8}]}, "tetragonal (P4₂/nmc)": {"search": "PET-MAD relaxed 19 starts, of which 18 kept this phase, and r²SCAN+rVV10 refined 3.", "r²SCAN+rVV10": {"a_b_c_A": [5.133, 5.018, 5.052], "angles_deg": [87.3, 88.6, 88.6], "volume_per_cation_site_A3": 32.47, "by_element": {"Al": {"coordination": 4.2, "bond_A": 1.812, "bader_charge_e": 2.58}, "Hf": {"coordination": 6.5, "bond_A": 2.12, "bader_charge_e": 2.73}, "Zr": {"coordination": 6.8, "bond_A": 2.143, "bader_charge_e": 2.69}, "O": {"coordination": 3.1, "bond_A": 2.078, "bader_charge_e": -1.39}}, "mean_stress_in_the_plane_GPa": -2.9, "rms_shift_from_the_pure_phase_A": 0.41, "share_of_Hf_and_Zr_with_eight_bonds_of_those_that_vacancies_allow": 0.33}, "PBEsol": {"a_b_c_A": [5.125, 5.016, 5.049], "angles_deg": [87.3, 88.5, 88.5]}, "gap_eV": {"r²SCAN+rVV10": 4.28, "PBEsol": 3.77, "HSE06": 5.41}, "lowest_sites_found": [{"what": "anion vacancy", "bonded_sites": ["Al", "Al", "Hf", "Zr"], "nearest_dopant_A": 2.1, "nearest_vacancy_A": 3.2}, {"what": "anion vacancy", "bonded_sites": ["Al", "Hf", "Hf", "Zr"], "nearest_dopant_A": 2.0, "nearest_vacancy_A": 3.2}]}, "best-oriented polar": {"search": "PET-MAD relaxed 6 starts, of which 0 kept this phase, and r²SCAN+rVV10 refined 1.", "not_found": "In r²SCAN+rVV10 it relaxed to a structure nearer to the tetragonal phase. It ended 0.30 Å rms from the pure tetragonal phase, with 0 atoms over 0.7 Å from its sites, and 16% of the way to the polar phase. That end lies at -13.3 meV per formula unit from the monoclinic phase."}, "non-polar orthorhombic (Pbcn)": {"not_found": "It wasn't found without stress, so it wasn't tried as a film."}}, "r²SCAN+rVV10_structure_of_the_polar_start's_end": {"cell_A": [[10.377, 0.25, 0.183], [0.13, 10.043, 0.183], [0.13, 0.25, 10.047]], "fractional_positions": {"Al": "0.0233 0.9840 0.0353; 0.2511 0.5026 0.2595; 0.4970 0.4902 0.5064; 0.4588 0.7308 0.7402", "Hf": "0.0054 0.0039 0.5114; 0.9974 0.2733 0.7462; 0.9913 0.4982 0.4912; 0.9871 0.7338 0.2564; 0.2522 0.2660 0.5047; 0.2517 0.7319 0.4982; 0.5023 0.2507 0.2744; 0.4988 0.2439 0.7551; 0.5087 0.5140 0.9860; 0.4943 0.7300 0.2514; 0.7775 0.0265 0.7898; 0.7351 0.2487 0.0221; 0.7501 0.2485 0.5164; 0.7516 0.7747 0.0196", "Zr": "0.9904 0.2311 0.2412; 0.0079 0.4935 0.0174; 0.9892 0.7539 0.7635; 0.2554 0.0039 0.2641; 0.2610 0.9945 0.7549; 0.2714 0.2615 0.0323; 0.2497 0.4932 0.7567; 0.2461 0.7507 0.0144; 0.4898 0.9873 0.9964; 0.4972 0.9645 0.5103; 0.7504 0.0013 0.2743; 0.7443 0.4953 0.2554; 0.7555 0.5113 0.7643; 0.7624 0.7662 0.5175", "O": "0.1443 0.1122 0.1167; 0.1035 0.1486 0.3921; 0.1573 0.1522 0.6646; 0.1055 0.3592 0.1331; 0.1638 0.4113 0.3876; 0.1039 0.4004 0.6278; 0.1482 0.3546 0.8822; 0.1498 0.6104 0.1546; 0.0833 0.6587 0.4158; 0.1485 0.6487 0.6601; 0.0910 0.6502 0.9107; 0.0934 0.8659 0.1541; 0.1611 0.9018 0.4162; 0.0881 0.9056 0.6700; 0.1580 0.9292 0.9200; 0.4030 0.1290 0.1397; 0.3514 0.1242 0.3901; 0.4199 0.0961 0.6473; 0.3485 0.1264 0.8874; 0.3473 0.3798 0.1721; 0.4181 0.3640 0.4238; 0.3443 0.3450 0.6622; 0.4048 0.3744 0.9016; 0.4042 0.6394 0.1031; 0.3330 0.6239 0.3486; 0.4014 0.6029 0.6102; 0.3401 0.6289 0.8648; 0.3442 0.8807 0.1297; 0.3994 0.8618 0.3782; 0.3431 0.8510 0.6335; 0.4065 0.8618 0.8706; 0.6501 0.1352 0.1640; 0.6033 0.1093 0.4132; 0.6610 0.1402 0.6642; 0.6048 0.1402 0.9087; 0.5942 0.3794 0.1271; 0.6647 0.3429 0.3608; 0.6021 0.3982 0.6222; 0.6606 0.3843 0.8857; 0.6474 0.6246 0.1169; 0.5853 0.5928 0.3831; 0.5833 0.6224 0.8255; 0.5926 0.8743 0.1347; 0.6472 0.8600 0.3826; 0.5879 0.8083 0.6259; 0.6588 0.8999 0.8902; 0.9022 0.0922 0.1303; 0.8555 0.1235 0.3874; 0.9081 0.1358 0.6345; 0.8719 0.1702 0.8834; 0.8547 0.3627 0.1222; 0.9078 0.3768 0.3684; 0.8544 0.3798 0.6253; 0.9141 0.4250 0.8590; 0.8959 0.6120 0.1337; 0.8373 0.6225 0.3831; 0.8865 0.6315 0.6306; 0.8301 0.6614 0.8735; 0.8369 0.8497 0.1718; 0.9045 0.8720 0.4058; 0.8410 0.8882 0.6540; 0.9121 0.9021 0.9185"}}, "notes_on_the_results": {"doubts": ["In r²SCAN the stress-free polar phase wasn't kept, so it has no film.", "In LDA the stress-free polar phase wasn't kept, so it has no film.", "The cell that is listed as the monoclinic phase is strongly distorted, and lies 45% of the way to the tetragonal phase.", "The cell that is listed as tetragonal is so only on average. It has distorted with the cell's own period, and only 33% of the Hf and Zr that could have eight bonds keep them. An undistorted tetragonal phase would lie higher."]}, "run_times": ["one phase's search with PET-MAD, and its r²SCAN+rVV10 relaxations in our DFT code, 5 runs (94 atoms): 1,243 to 3,350 s each on 4 vCPUs (AMD EPYC).", "one phase's search with PET-MAD, and its r²SCAN+rVV10 relaxations in our DFT code, 5 runs (94 atoms): 2,307 to 5,632 s each on 8 vCPUs (AMD EPYC).", "tighter r²SCAN+rVV10 relaxations of the phases in our DFT code, 4 runs (94 atoms): 75 to 133 s each on 8 vCPUs (AMD EPYC, AMD EPYC 9755).", "one phase's r²SCAN+rVV10 relaxations in our DFT code as a clamped film, with starts and steps from PET-MAD, 5 runs (94 atoms): 258 to 417 s each on 8 vCPUs (AMD EPYC, AMD EPYC 9755, Intel Xeon).", "r²SCAN+rVV10 single points in our DFT code, with a search for lower electronic states and Bader charges (94 atoms): 918 s on 8 vCPUs (AMD EPYC 9755).", "the phases, bands and saddle relaxed again in r²SCAN, in our DFT code, with steps from PET-MAD (94 atoms): 201 s on 8 vCPUs (AMD EPYC 9755).", "the phases, bands and saddle relaxed again in PBEsol, in our DFT code, with steps from PET-MAD (94 atoms): 166 s on 8 vCPUs (Intel Xeon 6975P-C).", "tighter PBEsol relaxations of the phases in our DFT code (94 atoms): 115 s on 8 vCPUs (AMD EPYC 9755).", "PBEsol single points in our DFT code, with a search for lower electronic states (94 atoms): 67 s on 8 vCPUs (AMD EPYC 9755).", "the phases, bands and saddle relaxed again in LDA, in our DFT code, with steps from PET-MAD (94 atoms): 254 s on 8 vCPUs (AMD EPYC 9755).", "HSE06 single points in our DFT code, with a search for lower electronic states (94 atoms): 27 s on one H100."]}